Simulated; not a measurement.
{"formula": "CuUO4", "space_group": "P2_1/c", "property": "relaxed structure and formation energy", "method": {"name": "r²SCAN", "program": "dft", "known_error": "On compounds of Pa to Cm in our tests, with or without rVV10, it missed over 50 measured formation enthalpies by 0.07 to 0.08 eV per atom and 147 volumes by 2.2% on average."}, "notes": ["A learned potential took the relaxation's first steps, and DFT finished it. No distortion of lower symmetry was looked for, except any that an order of spins or orbitals brings, so the crystal may be unstable against one.", "The values with spin–orbit coupling rest on a further run, with no atom moved and the spins started along c. All the others leave it out. With Pa to Cm we haven't tested the coupling's effect on the formation energy against measurement, and it can differ much between functionals and between programs.", "The hull is built from a list of measured and predicted phases of these elements, in the same method. Most of those were relaxed by a learned potential and then loosely by DFT, which in a few left the potential's cell as it was.", "In our tests the cohesive energies of 22 transition metals missed by 0.4 eV per atom on average, and a compound carries its elements' errors in proportion.", "In our tests the cohesive energies of Th to Cm missed by up to 1 eV per atom.", "A label such as O1 counts that element's sites, in the structure's order.", "The formation energy is relative to fcc Cu, α-U and O₂ molecules.", "Our list of phases has no other structure of this formula, so none was compared.", "Uranium has no stable isotope, so this crystal is radioactive.", "Its gap is called direct or indirect in the zone of the magnetic cell, which is twice as large as the crystal's primitive cell and folds its bands.", "r²SCAN can choose the wrong magnetic order, or give one to a crystal that really has none."], "caution": "Some of these results are doubtful; see the notes after them.", "values": {"formation_energy_eV_per_atom": -2.408, "energy_above_hull_meV_per_atom": 9, "cohesive_energy_eV_per_atom": 5.86, "band_gap_eV": 1.19, "gap_is_direct": false, "least_direct_gap_eV": 1.22, "density_g_per_cm3": 7.72, "volume_Å3_per_atom": 13.1, "magnetic_order": "antiferromagnetic", "kind_of_order_is_decided_in_this_method": true, "net_moment_μB_per_formula_unit": 0.0, "formation_energy_with_spin_orbit_eV_per_atom": -2.446, "band_gap_with_spin_orbit_eV": 1.1, "dimensions_of_bonding": 3, "is_polar": false, "nearest_neighbours_Å": {"U–O": 1.9, "Cu–O": 1.93}, "neighbours": {"Cu": "6 O (2 at 1.93, 2 at 1.94 and 2 at 2.66 Å) [CuO₄ square]", "U": "6 O (2 at 1.90, 2 at 2.17 and 2 at 2.25 Å, the nearest two 180° apart) [UO₆ octahedron, uneven bonds]", "O1": "1 U at 1.90 Å and 2 Cu at 1.94 and 2.66 Å", "O2": "1 Cu at 1.93 Å and 2 U at 2.17 and 2.25 Å"}, "shortest_distances_of_other_pairs_Å": {"Cu–U": 3.3, "Cu–Cu": 3.99, "U–U": 3.99}, "lowest_mixture_of_other_formulas": [{"formula": "CuU3O10", "space_group": "P-1", "share_of_atoms": 0.778, "formation_energy_eV_per_atom": -2.887, "structure_is_from": "the Materials Project"}, {"formula": "CuO", "space_group": "C2/c", "share_of_atoms": 0.222, "formation_energy_eV_per_atom": -0.771, "structure_is_from": "the Materials Project"}], "energy_above_that_mixture_meV_per_atom": 9}, "structure": {"cell": {"a": 5.454, "b": 4.976, "c": 6.232, "beta": 111.58}, "sites": [["Cu", "2a", 0, 0, 0], ["U", "2d", 0.5, 0, 0.5], ["O", "4e", 0.1871, 0.2067, 0.4242], ["O", "4e", 0.3302, 0.6813, 0.6603]], "relaxed_in": "r²SCAN", "before_relaxation": {"source": "a calculated one from the Materials Project", "space_group": "P2_1/c", "cell": {"a": 5.518, "b": 5.025, "c": 6.271, "beta": 111.73}, "sites": [["Cu", "2a", 0, 0, 0], ["U", "2d", 0.5, 0, 0.5], ["O", "4e", 0.1888, 0.2095, 0.4267], ["O", "4e", 0.3314, 0.683, 0.6637]]}}, "notes_on_the_results": {"notes": ["Through its 6 O, Cu shares edges with 2 U, and corners with 4 Cu (Cu–O–Cu 119°) and 4 U. Through its 6 O, U shares edges with 2 Cu, and corners with 4 Cu and 4 U (U–O–U 129°).", "The relaxed crystal is itself among the listed phases, one from the Materials Project, and the Materials Project or the COD lists a sample in its space group.", "Without a U, the gap in r²SCAN of a compound with moments on an open d shell can be several times too narrow."]}, "run_times": {"relaxation_and_ground_state": ["r²SCAN single point, 9 runs (12 atoms): from 19 s (120 k-points, light settings) to 45 s (150 k-points, spin-polarised, light settings) on 4 vCPUs (AMD EPYC), summing to 5.4 min.", "r²SCAN single point, 13 runs (spin-polarised): from 19 s (12 atoms, 120 k-points, light settings) to 63 s (24 atoms, 120 k-points) on 16 vCPUs, summing to 7.6 min.", "r²SCAN relaxation (12 atoms, 120 k-points, spin-polarised, 8 steps): 62 s on 16 vCPUs (AMD EPYC).", "r²SCAN single point with band energies, 4 runs (24 atoms, spin-polarised): from 31 s (24 k-points, bands at 12 k-points) to 2.1 min (120 k-points, bands at 141 k-points) on 16 vCPUs (AMD EPYC), summing to 5.9 min.", "r²SCAN+SOC single point with band energies (24 atoms, 24 k-points, bands at 12 k-points): 2.7 min on 16 vCPUs (AMD EPYC).", "Together these used 4.9 vCPU-hours."]}}